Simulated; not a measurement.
{"formula": "Sn15Os3O14", "space_group": "Cm", "property": "relaxed structure and formation energy", "method": {"name": "r²SCAN", "program": "our DFT code", "known_error": "On oxides and halides in our tests, it missed measured formation enthalpies by 0.07 eV per atom and volumes by 1% on average. Its competing phases and elements may have used any of our builds. Put on one zero, their energies agreed within 0.13 meV per atom in nine of ten, but about one magnetic run in fifty ended in another state."}, "notes": ["A learned potential took the relaxation's first steps, and DFT finished it. No distortion of lower symmetry was looked for, except any that an order of spins or orbitals brings, so the crystal may be unstable against one.", "The values with spin–orbit coupling rest on a further run, with no atom moved. All the others leave it out. In our tests on six compounds, our DFT code and VASP differed by 0.01 eV per atom on average in the coupling's effect on the formation energy.", "The hull is built from a list of measured and predicted phases of these elements, in the same method. Most of those were relaxed by a learned potential and then loosely by DFT, which in a few left the potential's cell as it was.", "In our tests the cohesive energies of 22 transition metals missed by 0.4 eV per atom on average, and a compound carries its elements' errors in proportion.", "A label such as Sn1 counts that element's sites, in the structure's order.", "Our list of phases has no other structure of this formula, so none was compared.", "The gap in r²SCAN is typically 20 to 30% too narrow, by our tests."], "values": {"formation_energy_eV_per_atom": -1.254, "energy_above_hull_meV_per_atom": 0, "cohesive_energy_eV_per_atom": 4.79, "band_gap_eV": 1.97, "gap_is_direct": false, "least_direct_gap_eV": 2.05, "density_g_per_cm3": 7.8, "volume_Å3_per_atom": 17.12, "magnetic_order": "none", "formation_energy_with_spin_orbit_eV_per_atom": -1.242, "band_gap_with_spin_orbit_eV": 1.95, "least_direct_gap_with_spin_orbit_eV": 2.04, "dimensions_of_bonding": 3, "is_polar": true, "nearest_neighbours_Å": {"Sn–O": 2.03, "Sn–Os": 2.54}, "neighbours": {"Sn1": "3 O (2 at 2.10 and 1 at 2.14 Å) and 1 Os at 2.57 Å [SnO₃, with angles of 77 and 119°]", "Sn2, Sn6, Sn7, Sn9 and Sn10": "4 O at 2.06 to 2.32 Å and 1 Os at 2.56 to 2.62 Å [SnO₄, all to one side, with angles of 73 to 130°]", "Sn3": "3 O (2 at 2.03 and 1 at 2.07 Å) and 1 Os at 2.54 Å [SnO₃, with angles of 91 and 109°]", "Sn4": "3 O (1 at 2.07 and 2 at 2.08 Å) and 1 Os at 2.58 Å [SnO₃, with angles of 92 and 116°]", "Sn5": "3 O (1 at 2.07 and 2 at 2.08 Å) [SnO₃ trigonal pyramid]", "Sn8 and Sn11": "2 O at 2.12 to 2.37 Å (71 to 74° apart) and 2 Os at 2.61 to 2.65 Å", "Os1 and Os3": "6 Sn at 2.57 to 2.65 Å [octahedron, angles 81 to 94°]", "Os2": "6 Sn at 2.54 to 2.61 Å [octahedron, angles 81 to 94°]", "O1, O2, O3, O4 and O10": "4 Sn at 2.07 to 2.37 Å", "O5, O7 and O8": "3 Sn at 2.03 to 2.17 Å", "O6 and O9": "3 Sn at 2.06 to 2.07 Å"}, "shortest_distances_of_other_pairs_Å": {"Sn–Sn": 3.36}, "lowest_mixture_of_other_formulas": [{"formula": "SnO2", "space_group": "P4_2/mnm", "share_of_atoms": 0.656, "formation_energy_eV_per_atom": -1.869, "structure_is_from": "the Materials Project"}, {"formula": "Sn", "share_of_atoms": 0.25}, {"formula": "Os", "share_of_atoms": 0.094}], "energy_above_that_mixture_meV_per_atom": -28}, "measured": ["Measured at an unlisted temperature: a = 12.399 Å, b = 7.090 Å, c = 12.939 Å and β = 108.49° (Söhnel and Reichelt, Acta Crystallographica C, 1997; COD 2005895). The relaxed volume is 1.6% larger. In the measured cell, the relaxed fractional coordinates put every atom within 0.07 Å of its measured place.", "Measured: volume 16.86 Å³/atom (293 K, diffraction)."], "structure": {"cell": {"a": 12.456, "b": 7.128, "c": 13.013, "beta": 108.46}, "sites": [["Sn", "2a", 0, 0, 0], ["Sn", "2a", 0.0428, 0, 0.7043], ["Sn", "2a", 0.2351, 0, 0.2368], ["Sn", "2a", 0.4595, 0, 0.9481], ["Sn", "2a", 0.5696, 0, 0.7433], ["Sn", "2a", 0.6514, 0, 0.4674], ["Sn", "2a", 0.7065, 0, 0.2067], ["Sn", "4b", 0.225, 0.2402, 0.9637], ["Sn", "4b", 0.3026, 0.2579, 0.6997], ["Sn", "4b", 0.3915, 0.2595, 0.4726], ["Sn", "4b", 0.4657, 0.2371, 0.2146], ["Os", "2a", 0.2539, 0, 0.8194], ["Os", "2a", 0.4403, 0, 0.3577], ["Os", "2a", 0.845, 0, 0.0913], ["O", "2a", 0.1804, 0, 0.0689], ["O", "2a", 0.5144, 0, 0.1155], ["O", "2a", 0.6785, 0, 0.6517], ["O", "2a", 0.7799, 0, 0.3778], ["O", "2a", 0.8994, 0, 0.7551], ["O", "2a", 0.9783, 0, 0.5366], ["O", "4b", 0.0462, 0.2529, 0.9432], ["O", "4b", 0.1416, 0.2325, 0.2395], ["O", "4b", 0.2573, 0.2775, 0.533], ["O", "4b", 0.465, 0.214, 0.6581]], "relaxed_in": "r²SCAN", "before_relaxation": {"source": "a measured one from the Crystallography Open Database", "space_group": "Cm", "cell": {"a": 12.399, "b": 7.09, "c": 12.939, "beta": 108.49}, "sites": [["Sn", "2a", 0, 0, 0], ["Sn", "2a", 0.0443, 0, 0.707], ["Sn", "2a", 0.2359, 0, 0.239], ["Sn", "2a", 0.4604, 0, 0.9499], ["Sn", "2a", 0.5719, 0, 0.747], ["Sn", "2a", 0.6521, 0, 0.4684], ["Sn", "2a", 0.7075, 0, 0.2076], ["Sn", "4b", 0.2263, 0.2402, 0.9653], ["Sn", "4b", 0.3037, 0.2574, 0.7018], ["Sn", "4b", 0.3928, 0.2594, 0.4742], ["Sn", "4b", 0.4663, 0.2377, 0.2169], ["Os", "2a", 0.2553, 0, 0.8212], ["Os", "2a", 0.4414, 0, 0.3598], ["Os", "2a", 0.846, 0, 0.0928], ["O", "2a", 0.18, 0, 0.0707], ["O", "2a", 0.5168, 0, 0.1185], ["O", "2a", 0.681, 0, 0.6558], ["O", "2a", 0.783, 0, 0.3784], ["O", "2a", 0.9051, 0, 0.7612], ["O", "2a", 0.9813, 0, 0.5383], ["O", "4b", 0.0467, 0.253, 0.9436], ["O", "4b", 0.1419, 0.2325, 0.2421], ["O", "4b", 0.2579, 0.2777, 0.5336], ["O", "4b", 0.4673, 0.2123, 0.6614]]}}, "notes_on_the_results": {"notes": ["Through its 2 to 4 O, each Sn shares edges with 0 to 4 Sn, and corners with 2 to 9 Sn (Sn–O–Sn 93 to 134°). That count leaves out Os.", "The formation energy is relative to grey Sn, hcp Os and O₂ molecules.", "The relaxed crystal is itself among the listed phases, one from the Materials Project, and the Materials Project or the COD lists a sample in its space group.", "No moments survive from a start with parallel spins.", "The band gap is indirect, from a point near k = (0, 0.57, 0) to Γ. The least direct gap lies at Γ. Here k is in the reciprocal axes of the conventional cell."]}, "run_times": {"relaxation_and_ground_state": ["The learned potential PET-MAD, first guess at the structure, which DFT may not use (32 atoms): 15 s on 4 vCPUs (Intel Xeon).", "Our DFT code, r²SCAN single point, 2 runs (32 atoms): 23 s (24 k-points, spin-polarised) and 29 s (72 k-points) on 16 vCPUs (AMD EPYC).", "Our DFT code, r²SCAN single point (32 atoms, 15 k-points): 32 s on 4 vCPUs (AMD EPYC).", "Our DFT code, r²SCAN relaxation (32 atoms, 24 k-points, 8 steps): 29 s on 16 vCPUs (AMD EPYC).", "Our DFT code, r²SCAN single point with band energies, 3 runs (32 atoms, 24 k-points): from 26 s (bands at 15 k-points) to 37 s (bands at 53 k-points) on 16 vCPUs (AMD EPYC), summing to 93 s.", "Our DFT code, r²SCAN+SOC single point with band energies (32 atoms, 15 k-points, bands at 10 k-points): 49 s on 16 vCPUs (AMD EPYC).", "Together these used 63 vCPU-minutes."]}}